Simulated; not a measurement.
{"property": "migration barrier, by several methods", "host": "AlN", "host_structure": "wurtzite", "defect": "interstitial Hf", "charge": 4, "unpaired_electrons": 0, "definition": "The highest point of the lowest path that was found on which the guest can travel without end in at least one direction, counted from the defect's lowest form (a form is a relaxed local minimum), at a fixed charge and spin. As for diffusion in equilibrium, the path needn't pass through that form, though a guest that starts there has to get out of it first. The guest may take a host atom's site while that atom stays beside it (within 3.3 Å for the lowest form, unless the path has a lower one, and about 4.7 Å on the way, or 0.3 Å more in the larger cell). It leaves out the energy to form the defect, and any trapping at others. That path is r²SCAN's, for travel within the (0 0 1) plane. A rough first look in r²SCAN tried the charges +4, +3 and +2. This one was taken as the lowest of those over part of the gap. It needn't be the stable one at a given Fermi level.", "in_every_method": "The structures are r²SCAN's, in fixed supercells on the host's r²SCAN lattice, and the other methods' values are at those. A method shares the doubts of those that it builds on. There is no zero-point, thermal or spin–orbit term, and the two functionals have no added dispersion term. The values are for supercells with no spin polarisation, and a state with opposite moments on two parts of the defect can be lower. A charged cell has a uniform background, and no correction, which would nearly cancel in a barrier.", "check_against_measurements": "Only the two functionals were set against measurements of anything like this defect. The search can miss a lower form or path, which no later method would mend, and a measured barrier can include trapping or be along a harder direction.", "methods": [{"method": "r²SCAN", "program": "dft", "how": "Plane-wave PAW DFT, on the host's r²SCAN lattice, with the supercell fixed and all atoms free. Forms were relaxed from many starts and joined by climbing-image elastic bands, in r²SCAN at 420 eV, in 96 sites with one mean-value k-point. The search then went on from its low forms and hops in 300 sites with the Γ point. In all it took 174 relaxations and 144 bands in r²SCAN. r²SCAN's barrier is from single points on the deciding structures, at 520 eV with one mean-value k-point. Those runs were made earlier, and aren't among the times below.", "known_error": "It missed 10 loosely measured barriers of interstitials, most in nitrides, by 0.43 eV on average (at worst 1.15 too low).", "doubts": ["Some of these results are doubtful; see the notes after them."], "barrier_eV": 1.8, "notes_on_the_results": {"doubts": ["In r²SCAN a form with the displaced host atom further from the guest, or the host further rearranged, lies up to 0.6 eV below the lowest compact form. It isn't the zero here, so the barrier may be too low by that much, or the defect may break up before it travels."]}}, {"method": "HSE06", "program": "dft", "how": "r²SCAN's value, plus the change from r²SCAN to HSE06 in self-consistent single points, in 96 sites at 520 eV with one mean-value k-point.", "known_error": "With its own structures it did about as well as r²SCAN on those.", "barrier_eV": 1.79}, {"method": "RPA+ on r²SCAN's orbitals", "program": "dft", "how": "r²SCAN's value, plus the change from r²SCAN to exact exchange with random-phase correlation and a local short-range correction, evaluated once on r²SCAN's orbitals. That is for the whole cell of 96 sites at 500 eV, without the cores' correlation, at the one k-point (½, ½, 0).", "known_error": "It wasn't checked on this sort of defect, and was no nearer than r²SCAN to other guests' measured barriers. Another k-point moved its change by up to 0.24 eV in a test with a small gap, and by 0.03 or less in four others.", "barrier_eV": 1.78, "each_run_with_its_scf": ["8.1 minutes on 32 vCPUs, with 18 GiB", "7.2 minutes on 32 vCPUs, with 18 GiB"]}, {"method": "RPA+ on HSE06's orbitals", "program": "dft", "how": "HSE06's value, plus the change from HSE06 to exact exchange with random-phase correlation and a local short-range correction, evaluated once on HSE06's orbitals. That is for the whole cell of 96 sites at 500 eV, without the cores' correlation, at the one k-point (½, ½, 0).", "known_error": "It wasn't checked on this sort of defect, and was no nearer than r²SCAN to other guests' measured barriers. Other k-points moved its change by up to 0.05 eV in five hops in Si and Ge.", "barrier_eV": 1.78, "each_run_with_its_scf": ["9.1 minutes on 32 vCPUs, with 25 GiB", "10.7 minutes on 32 vCPUs, with 25 GiB"]}, {"method": "CCSD(T) embedded in RPA+", "program": "dft", "how": "The value in RPA+ on HSE06's orbitals, plus the change when coupled cluster with singles, doubles and perturbative triples replaces it for a region around the defect, in the same cell and at the same k-point. It keeps about 8 to 11 virtual natural orbitals for each occupied one, with an MP2 correction for more. The rest of the crystal stays in RPA+.", "known_error": "It wasn't checked on this sort of defect, and was no nearer than r²SCAN to other guests' measured barriers. A larger region or more virtual orbitals moved it by up to 0.03 eV in five simple closed-shell hops.", "why_null": "It wasn't run, since a region of whole shells, with all the nearest neighbours of the atoms that change, would have over about 48 occupied orbitals, the limit that was set for these machines' memory.", "barrier_eV": null}], "structures": {"about": "r²SCAN's places in the smaller cell, in Å, of the atoms near the change, at the minimum and then at the saddle, where like atoms are paired by nearness. The saddle needn't lie beside the minimum, so the arrows needn't show a single hop, and an atom's periodic image may be nearer to the guest than the place that is shown.", "unit_cell_ang": [[3.107, 0.0, 0.0], [-1.553, 2.69, 0.0], [0.0, 0.0, 4.978]], "supercell_ang": [[0.0, 0.0, 9.957], [0.0, 10.762, 0.0], [-9.32, 5.381, 0.0]], "atoms": ["Hf 0.00 0.00 0.00 → 1.01 -0.57 0.72", "Al -3.36 -1.94 -3.48 → -3.22 -1.83 -2.55", "Al -1.99 -1.15 -1.68 → -0.85 -0.57 -1.29", "N -4.88 -2.82 -3.24 → -4.75 -2.72 -3.12", "N -0.22 -1.90 -0.75 → -0.03 -1.92 -0.48", "N -1.76 0.76 -0.74 → -1.73 0.88 -0.75", "N -3.11 -1.79 -0.41 → -3.04 -1.78 -0.63", "N -3.10 -0.12 -3.07 → -3.24 -0.05 -3.13", "N -1.66 -2.62 -3.07 → -1.68 -2.75 -3.11", "N -0.09 -0.05 -3.04 → -0.17 -0.08 -2.99", "N -3.22 -1.86 -5.42 → -3.22 -1.83 -5.60", "N -0.07 -0.04 2.02 → -0.04 -0.06 2.33", "N 1.62 0.94 -0.69 → 1.60 0.84 -0.63", "N 3.02 -0.04 1.85 → 2.93 -0.03 1.81", "Al -1.60 1.04 -2.70 → -1.82 1.05 -2.72", "N 1.45 -2.72 1.84 → 1.43 -2.63 1.85", "Al 0.10 -1.91 -2.70 → -0.04 -1.97 -3.27", "Al -4.93 -2.85 -5.15 → -4.77 -2.73 -5.02", "Al 3.11 -0.03 -0.04 → 3.30 0.03 -0.18", "Al -1.66 -2.88 0.17 → -1.61 -2.83 0.08", "Al -3.32 0.00 0.17 → -3.23 0.01 0.00", "Al -1.54 -2.78 -5.08 → -1.78 -2.82 -5.01", "Al -3.18 0.06 -5.08 → -3.25 -0.04 -5.02", "Al 1.49 -2.78 -0.04 → 1.54 -2.96 -0.12", "Al 1.54 0.89 2.53 → 1.55 1.03 2.75", "N 3.00 -1.82 -0.62 → 2.99 -1.81 -0.57", "Al -0.04 -1.86 2.55 → -0.16 -1.96 2.75", "Al 3.03 -1.83 2.44 → 3.08 -1.84 2.49", "Al -4.71 -2.72 -0.02 → -4.66 -2.69 -0.03", "Al 1.54 0.89 -2.58 → 1.50 0.87 -2.52", "Al -4.74 -4.54 -2.52 → -4.69 -4.49 -2.55", "Al -6.30 -1.84 -2.52 → -6.29 -1.84 -2.50", "Al -4.73 0.84 -2.48 → -4.78 0.85 -2.52", "Al 1.53 2.71 -0.04 → 1.51 2.64 -0.01", "Al -1.64 -4.51 -2.48 → -1.62 -4.54 -2.50", "Al -1.67 2.69 -0.04 → -1.61 2.62 -0.03", "Al -1.64 0.90 2.55 → -1.67 0.88 2.54"]}, "run_times": ["r²SCAN single point, in the DFT code, 2 runs (97 atoms): 7 to 8 s each on 16 vCPUs (AMD EPYC).", "HSE06 single point, in the DFT code, 2 runs (97 atoms): 31 to 35 s each on 16 vCPUs (AMD EPYC).", "RPA+ single point on r²SCAN's orbitals, in the DFT code, 2 runs (97 atoms): 433 to 489 s each on 32 vCPUs (AMD EPYC).", "RPA+ single point on HSE06's orbitals, in the DFT code, 2 runs (97 atoms): 547 to 645 s each on 32 vCPUs (AMD EPYC)."]}